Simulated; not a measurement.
{"formula": "C7H10N2O2", "space_group": "P-1", "property": "refractive index and optical absorption", "method": {"name": "r²SCAN+rVV10 by independent particles, moved to HSE06's gap, without excitons, local fields, phonons or spin–orbit coupling", "program": "dft", "known_error": "In our tests on three crystals of molecules or rare-gas atoms the refractive index was 6 to 9% too high, partly because their relaxed cells are denser than the measured ones."}, "notes": ["Local fields, which are strong in a molecule or a molecular ion, would lower the index most along its bonds, and can halve the birefringence, though they hardly changed a carbonate's.", "The onsets rest on HSE06's gap, which is too narrow in such crystals, and leave out excitons, which lower a real edge and so take back much of that error, or reverse it. In our two tests, that gap lay 0.3 and 0.4 eV above the measured edge of absorption.", "Coordinates of k are in the reciprocal axes of the conventional cell.", "The remaining notes are on the crystal's structure and ground state.", "In a crystal of molecules, the gap in r²SCAN+rVV10 was typically 35 to 45% narrower than by G₀W₀ in our tests."], "values": {"refractive_index_at_long_wavelengths": 1.7, "electronic_permittivity": 2.89, "refractive_index_at_589_nm": 1.74, "refractive_index_at_589_nm_by_polarisation": {"at 26° from b": 1.5, "nearly perpendicular to the bc plane": 1.81, "at 19° from c": 1.9}, "birefringence_at_long_wavelengths": 0.342, "birefringence_at_589_nm": 0.398, "abbe_number": 23, "onset_of_direct_absorption_at_1_per_μm_eV": 4.53, "onset_above_band_gap_eV": 0.05, "onset_of_direct_absorption_at_10_per_μm_eV": 4.57, "direct_absorption_at_589_nm_per_μm": 0, "efficiency_of_an_ideal_solar_cell_0.5_μm_thick_by_direct_absorption_percent": 0.0}, "structure": {"cell": {"a": 6.9, "b": 7.312, "c": 8.158, "alpha": 97.93, "beta": 93.96, "gamma": 113.92}, "sites": [["C", "2i", 0.0108, 0.1926, 0.3078], ["C", "2i", 0.0737, 0.368, 0.802], ["C", "2i", 0.1102, 0.7461, 0.1305], ["C", "2i", 0.1133, 0.7962, 0.9716], ["C", "2i", 0.2663, 0.2856, 0.1027], ["C", "2i", 0.3177, 0.794, 0.2247], ["C", "2i", 0.4938, 0.7519, 0.4653], ["H", "2i", 0.0704, 0.0829, 0.3407], ["H", "2i", 0.0959, 0.3373, 0.3941], ["H", "2i", 0.1595, 0.8644, 0.6837], ["H", "2i", 0.2703, 0.8589, 0.9316], ["H", "2i", 0.2707, 0.2351, 0.9719], ["H", "2i", 0.3562, 0.4506, 0.1345], ["H", "2i", 0.3444, 0.2164, 0.178], ["H", "2i", 0.3981, 0.0868, 0.5061], ["H", "2i", 0.428, 0.3307, 0.6043], ["H", "2i", 0.4456, 0.6925, 0.5779], ["O", "2i", 0.2969, 0.7216, 0.3688], ["O", "2i", 0.4914, 0.887, 0.1812], ["N", "2i", 0.0463, 0.2216, 0.1371], ["N", "2i", 0.2203, 0.4677, 0.7432]], "relaxed_in": "r²SCAN+rVV10", "starting_structure": "a measured one from the Crystallography Open Database"}, "ground_state": {"method": "r²SCAN+rVV10", "program": "dft", "energy_above_hull_meV_per_atom": 230, "magnetic_order": "none"}, "notes_on_the_results": {"notes": ["Every transition is moved up by 0.86 eV, which makes the least direct gap 4.52 eV, as in HSE06. The band gap in HSE06 is 4.48 eV, and without phonons nothing is absorbed between the two.", "The transition across r²SCAN+rVV10's least direct gap, at a point near k = (0.37, −0.51, 0.29), is weak: its Kane energy 2|p|²/m is 0.02 eV, as a mean over polarisations. The first transition at that point whose mean Kane energy is 1 eV or more lies 0.10 eV higher. But absorption is strong just above that gap, so the transition across the least direct gap doesn't describe the edge.", "Some polarisation reaches 1 per μm at 4.52 eV, and at 4.65 eV all of them do, a spread of 0.13 eV. The first polarisation lies at 34° from c and the last at 23° from a, 81° apart.", "Up to 12 eV, the mean ε₂, smoothed by 0.1 eV, has 5 peaks, of which the lowest in energy and the most prominent are 6.3 at 4.7 eV, 3.1 at 6.1 eV, 1.8 at 8.0 eV and 2.3 at 8.9 eV.", "The remaining notes are on the crystal's structure and ground state.", "Its volume ends 9% smaller and its cell's b ends 6% shorter than in the measured structure from which it began. The calculation leaves out thermal and zero-point expansion."]}, "run_times": {"this_property": ["HSE06 single point with band energies (42 atoms, 18 k-points, bands at 9 k-points): 30 s on 16 vCPUs (Intel Xeon).", "r²SCAN+rVV10 single point with independent-particle optics (42 atoms, 48 k-points, 155 bands, k·p interpolation between the k-points): 34 s on 16 vCPUs (Intel Xeon).", "r²SCAN+rVV10 single point with independent-particle optics (42 atoms, 48 k-points, 1 k-point for the optics, 62 empty bands): 24 s on 16 vCPUs (Intel Xeon).", "Together these used 23 vCPU-minutes."]}}